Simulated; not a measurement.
{"formula": "VCr", "space_group": "Imma", "property": "optical response and colour of a metal", "method": {"name": "r²SCAN", "program": "dft", "known_error": "In our tests on 21 metals, its reflectance near 633 nm missed the measured one by 4 percentage points in the median, but by 19 to 28 in copper, TiN and AuAl₂, and in an earlier test by 38 in VN."}, "notes": ["The spectrum is that of independent particles, without local fields or spin–orbit coupling. The free electrons' damping isn't calculated, but taken as 0.1 eV. The transitions between bands are smeared by 0.1 eV, and their lifetimes, which would smooth peaks and dips, are left out.", "A reflectance is a flat surface's at normal incidence, and the colour is that of its mirror reflection in daylight. They and ε are means over polarisations. The film is free-standing and has that mean ε, and the sunlight is AM1.5G. The sphere is far smaller than the wavelength, and a value for a range is a mean over photon energy. The dip is the lowest clear local minimum from 390 to 750 nm, and its place is only rough.", "These are the figures of the magnetic order that is given, and can change much with that order. The plasma energy and colour can be far off if the moments are false.", "The lowest plasmon is taken as the first energy at which ε₁ rises through zero with an ε₂ under 2, or under 5 if that zero is sharp. The strongest peak of energy loss can lie far higher. Over 8 eV ε₁ often grazes zero, so the plasmon can be many eV wide, and another zero could have counted. Its energy hasn't been tested against measurement.", "The remaining notes are on the crystal's structure and ground state.", "r²SCAN puts the magnetic metals Cr, Fe and Co too low in energy beside many of their compounds, so one that has been made can seem unstable, most of all where that element is among its competing phases.", "r²SCAN can give a metal moments that are too large, or that the real one lacks, and can choose the wrong order."], "values": {"unscreened_plasma_energy_of_free_electrons_eV": 5.52, "least_unscreened_plasma_energy_over_polarisations_eV": 4.72, "polarisation_of_plasmon_and_onset": "along a", "lowest_plasmon_eV": 10.52, "interband_onset_eV": null, "reflectance_percent": {"450 nm": 58, "550 nm": 55, "633 nm": 52, "650 nm": 51}, "permittivity_at_633_nm": {"ε1": 15, "ε2": 24}, "dip_in_reflectance": {"wavelength_nm": 740, "reflectance_percent": 46}, "interband_ε2": {"0.5 eV": 67, "0.75 eV": 47, "1 eV": 32, "1.25 eV": 20, "1.5 eV": 17, "2 eV": 24, "3 eV": 32, "5 eV": 8.9}, "colour_CIELAB": {"L*": 79, "a*": -1, "b*": -4, "C*": 4}, "sunlight_absorbed_by_an_opaque_piece_percent": 40, "daylight_through_a_10_nm_film_percent": 15, "width_of_hyperbolic_range_eV": 0.0, "absorption_of_a_small_sphere_in_water_um2_per_um3": {"400 to 700 nm": 7.3, "700 to 1350 nm": 5.8}, "mean_interband_ε2_from_800_to_2500_nm": 33}, "structure": {"cell": {"a": 2.938, "b": 4.082, "c": 8.397}, "sites": [["V", "4e", 0, 0.25, 0.1196], ["Cr", "4e", 0, 0.25, 0.629]], "relaxed_in": "r²SCAN", "starting_structure": "a calculated one from the Open Quantum Materials Database"}, "ground_state": {"method": "r²SCAN", "program": "dft", "energy_above_hull_meV_per_atom": 36, "magnetic_order": "antiferromagnetic"}, "notes_on_the_results": {"notes": ["The free electrons' plasma energy is 5.52 eV (6.3 along a, 5.4 along b and 4.7 along c). The plasmon is given for light polarised along a, where the crystal conducts best. That polarisation's ε₁ first rises through zero at 1.37 eV, but with an ε₂ of 19 that is too damped to count as a plasmon. The lowest zero that is sharp, or has little loss, is the plasmon at 10.52 eV.", "Up to 8 eV, the mean ε₂ of the transitions between bands has local peaks of 32 at 3.1 eV and 5.5 at 7.4 eV. For light polarised along a, the ε₂ of the transitions between bands is already over 1 at 0.3 eV, the lowest energy that is looked at, so no onset is given. A clear window, in which it stays under 1 just above the plasmon, is looked for only where the plasmon lies under 5 eV.", "Between 0.5 and 5 eV, a small sphere of it in water absorbs with its most prominent peak at 1.46 eV, where its cross-section for each volume is 8.4 μm² per μm³ and ε is 0.35 + 16i for the polarisation that absorbs most. By 5 eV that cross-section has risen further, to 32. The sphere's plasmon needs ε₁ near −3.5 and a small ε₂.", "From 3.09 eV to 3.23 eV, ε₁ is negative for one polarisation and positive for another, and that is the widest of several such stretches. But to count as hyperbolic it has to be larger in size than ε₂ in both, and no such range is 0.05 eV wide. Within that stretch it comes nearest at 3.17 eV, where ε is −0.12 + 30i along a, 2.5 + 35i along b and −2.3 + 32i along c.", "The remaining notes are on the crystal's structure and ground state.", "Another structure of this formula, one built by analogy with a form of VMn, in space group Pm-3m, lies 6 meV per atom below the crystal."]}, "run_times": {"this_property": ["r²SCAN single point with independent-particle optics (8 atoms, 2,160 k-points, 73 empty bands, spin-polarised): 38 min on 16 vCPUs (AMD EPYC)."]}}